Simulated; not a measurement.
{"formula": "SrLa4Te6", "space_group": "Cmcm", "property": "electric field gradients and quadrupole couplings", "method": {"name": "r²SCAN+rVV10", "program": "dft", "known_error": "In our tests on 74 crystals, 83 quadrupole couplings of various elements lay typically 10% from the measured ones, and within 25% four times in five, though small ones can be far off."}, "notes": ["The gradients are for atoms at rest. Vzz is the tensor's principal value of largest size. A coupling is the size of eQVzz/h, for the isotope's tabulated quadrupole moment Q (Stone, IAEA, INDC(NDS)-0833, 2021). A site's number counts its element's sites in the structure's order.", "Spin–orbit coupling is left out, which can move the gradients at and beside Te. In our tests it moved some heavy elements' by next to nothing, and Bi's in Bi₂Se₃ by over half.", "At Sr, Te1, Te2, Te3 and Te4, a coarser mesh of k-points may change the gradient by up to a quarter, or by 0.04 × 10²¹ V/m² where it is small."], "caution": "Some of these results are doubtful; see the notes after them.", "structure": {"cell": {"a": 4.552, "b": 15.012, "c": 23.332}, "sites": [["Sr", "4c", 0, 0.1606, 0.25], ["La", "8f", 0, 0.0895, 0.6294], ["La", "8f", 0, 0.3606, 0.5395], ["Te", "4a", 0, 0, 0], ["Te", "4c", 0, 0.8182, 0.25], ["Te", "8f", 0, 0.2704, 0.0893], ["Te", "8f", 0, 0.4498, 0.665]], "relaxed_in": "r²SCAN+rVV10", "starting_structure": "a guess, made by putting other elements into a known structure and scaling its cell"}, "values": {"sites": {"Sr": {"Vzz_1e21_V_per_m2": 5.11, "asymmetry": 0.47, "isotope": "87Sr", "quadrupole_coupling_size_MHz": 37.7, "highest_NQR_line_MHz": 6.16}, "La1": {"Vzz_1e21_V_per_m2": 0.47, "asymmetry": 0.4, "Vzz_axis": "at 71° to its shortest bond (to Te)", "isotope": "139La", "quadrupole_coupling_size_MHz": 2.36, "highest_NQR_line_MHz": 0.498}, "La2": {"Vzz_1e21_V_per_m2": -2.94, "asymmetry": 0.08, "Vzz_axis": "towards a neighbouring Te", "isotope": "139La", "quadrupole_coupling_size_MHz": 14.6, "highest_NQR_line_MHz": 3.13}, "Te1": {"Vzz_1e21_V_per_m2": 1.83, "asymmetry": 0.21}, "Te2": {"Vzz_1e21_V_per_m2": -2.8, "asymmetry": 0.31}, "Te3": {"Vzz_1e21_V_per_m2": 1.48, "asymmetry": 0.1}, "Te4": {"Vzz_1e21_V_per_m2": -4.12, "asymmetry": 0.05}}}, "ground_state": {"method": "r²SCAN+rVV10", "program": "dft", "energy_above_hull_meV_per_atom": 45, "magnetic_order": "none"}, "notes_on_the_results": {"notes": ["At La1, a coarser mesh of k-points changes the gradient by 14%."]}, "run_times": {"this_property": ["r²SCAN+rVV10 single point with electric field gradients, 2 runs (22 atoms): 54 s (225 k-points) and 83 s (300 k-points) on 16 vCPUs (Intel Xeon)."]}}